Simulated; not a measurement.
{"material": "amorphous Si₆₂B₃₈ oxynitride with 62% N", "nominal_atomic_percent": {"B": 15.96, "N": 35.97, "O": 22.04, "Si": 26.03}, "how_its_cells_were_made": "The learned potential PET-MAD-S 1.6 cooled 6 melts of about 100 atoms (starting temperature 3900 to 4400 K) at 110 to 120 K/ps, with its pressure corrected to DFT's, to 45% of their starting temperature, and then to 300 K in a few ps. VASP, in r²SCAN+rVV10 without spin, then relaxed each glass's atoms and volume at 0 K. Springs kept the hot anions from pairing. So fast a quench leaves more disorder than a real glass has, and the composition may really crystallise or unmix.", "caution": "Some of these results are doubtful; see the notes after them.", "cells": 6, "density": {"method": "The volume that VASP's r²SCAN+rVV10 gave after the learned potential's quench.", "known_error": "It was 4% from the measured density (root mean square) in 45 oxide glasses and dense films.", "g_per_cm3": 2.48}, "thermal_conductivity": {"method": "Calculated by the harmonic theory of Allen and Feldman, in r²SCAN+rVV10 without spin, by our plane-wave PAW DFT code. That relaxed each cell's atoms again at its volume, to 0.003 eV/Å, and found its force constants by perturbation theory, at 500 eV and Γ. They were interpolated to 4×4×4 wavevectors, with the long-ranged forces of the Born charges. A mode's diffusivity sums its couplings to the others by the heat flux, and we gave that sum's delta function a Gaussian's standard deviation of 1.9 to 2 meV, which is four spacings of the lower half of the modes. The modes have Bose–Einstein statistics, and the structure is frozen at every temperature. Anharmonicity, the long free paths of sound waves, any electrons' heat and a film's interfaces are left out.", "known_error": "It usually reads low, and it failed its check on films. For about 55 bulk oxide glasses at room temperature, it gave a median 0.8 of the measured value, and 0.65 to 1.1 for eight in ten. About a quarter of those were measured as diffusivities, which we multiplied by our own heat capacities. For 19 oxide and nitride films the median was 0.8 too, but that range was 0.5 to 1.6, and it predicted the changes between one laboratory's films no better than assuming none. In–Zn and In–Ga–Zn oxides read 0.45 to 0.75, and no oxide of Hf or Zr could be checked. Other temperatures are nearly unchecked, and the cold values can be much lower still, as Si₃N₄'s was at 100 K.", "numerical_tests": "In tests on three to fourteen oxide cells each, other k-points, a higher cutoff or HSE06 moved the value at 300 K by under 2%. Twice the atoms moved Al₂O₃'s by 2%, and SiO₂'s by −1 ± 8%. VASP's force constants, with our own sum, agreed within 3% in two cells.", "at_300_k_w_per_m_k": 1.04, "its_standard_error_over_the_cells": 0.02, "by_cell_at_300_k_w_per_m_k": {"1": 1.05, "2": 0.998, "3": 1.03, "4": 1.06, "5": 1.11, "6": 0.985}, "thermal_diffusivity_at_300_k_mm2_per_s": 0.558, "by_temperature_w_per_m_k": {"100 K": 0.409, "150 K": 0.633, "200 K": 0.806, "250 K": 0.938, "300 K": 1.04, "400 K": 1.18, "500 K": 1.27, "600 K": 1.33}}, "minimum_thermal_conductivity": {"method": "Cahill and Pohl's formula, for comparison, with the speeds of sound from Voigt's averages of VASP's r²SCAN+rVV10 elastic constants. For those a learned potential proposed how the ions follow a strain.", "known_error": "For about 75 oxides and nitrides, the value at 300 K was a median 1.0 times the measured one, and 0.7 to 1.6 for eight in ten. Such cells' Young's moduli average about a fifth under the measured ones, so the speeds are probably a tenth low.", "longitudinal_and_transverse_speeds_km_per_s": [8.29, 4.74], "at_300_k_w_per_m_k": 1.4, "at_high_temperature_w_per_m_k": 1.9}, "thermodynamics": {"method": "Our harmonic sums over the same r²SCAN+rVV10 modes of our DFT code, at constant volume.", "known_error": "They weren't checked against measurements. They leave out anharmonicity, expansion, the glass transition and the configurational entropy.", "heat_capacity_j_per_g_k": {"100 K": 0.208, "150 K": 0.365, "200 K": 0.51, "250 K": 0.639, "300 K": 0.751, "400 K": 0.927, "500 K": 1.05, "600 K": 1.13}, "vibrational_entropy_at_300_k_j_per_k_and_mole_of_atoms": 10.6, "zero_point_energy_mev_per_atom": 119.0}, "vibrations": {"method": "Our sums over the same harmonic r²SCAN+rVV10 modes and Allen–Feldman diffusivities of our DFT code, with the cells pooled. A participation ratio is 1 where all atoms share a mode's energy equally.", "known_error": "They weren't checked against measurements. In four cells of various glasses, VASP's wavenumbers agreed within about 5 cm⁻¹ (root mean square). So small a cell describes the lowest band poorly, and overstates a localised mode's participation ratio.", "columns": ["per cent of the modes", "their mean diffusivity in mm²/s", "per cent of the conductivity at 300 K", "their mean participation ratio at Γ", "per cent of the infrared intensity at Γ, by the Born charges of every cell"], "by_wavenumber_per_cm": {"0 to 100": [2.1, 1.364, 9.5, 0.31, 0.0], "100 to 200": [8.8, 0.79, 22.5, 0.42, 0.2], "200 to 300": [10.4, 0.684, 21.3, 0.44, 0.8], "300 to 400": [11.2, 0.598, 18.0, 0.45, 2.3], "400 to 500": [10.7, 0.462, 11.6, 0.43, 4.2], "500 to 600": [7.7, 0.391, 5.9, 0.41, 3.8], "600 to 700": [8.5, 0.338, 4.6, 0.33, 4.1], "700 to 800": [7.9, 0.274, 2.8, 0.33, 6.9], "800 to 900": [6.6, 0.205, 1.4, 0.25, 13.2], "900 to 1000": [6.8, 0.198, 1.0, 0.19, 15.7], "1000 to 1100": [6.0, 0.212, 0.7, 0.18, 13.2], "1100 to 1200": [4.7, 0.197, 0.4, 0.14, 10.4], "1200 to 1300": [3.2, 0.201, 0.2, 0.12, 9.0], "1300 to 1400": [2.5, 0.203, 0.1, 0.1, 7.4], "1400 to 1500": [1.7, 0.14, 0.0, 0.06, 4.0], "1500 to 1600": [0.2, 0.029, 0.0, 0.03, 0.5], "1600 to 1700": [0.1, 0.035, 0.0, 0.02, 0.4], "1800 to 1900": [0.2, 0.05, 0.0, 0.02, 1.0], "1900 to 2000": [0.4, 0.035, 0.0, 0.02, 2.8], "2000 to 2100": [0.1, 0.041, 0.0, 0.02, 0.4]}}, "dielectric_response": {"method": "Perturbation theory in r²SCAN+rVV10 by our DFT code, on a shifted 2×2×2 mesh, with the ions' part from the harmonic modes at Γ. One soft mode can dominate that part in a cell, so these are medians over every cell.", "known_error": "These weren't themselves checked against measurements. In 356 oxide cells both constants were a median 2% above those of a method in VASP, whose static constant erred by about 25% against measured oxides. That one was 1.6 to 1.8 times too high for five of nine films with much La or Zr, and only 0.4 to 0.6 of the four highest measured constants, those of Nb₂O₅, SrTa₂O₆, LaLuO₃ and a bismuth borate.", "electronic_dielectric_constant": 3.18, "static_dielectric_constant": 5.86, "mean_born_charges_e": {"B": 2.04, "N": -2.13, "O": -1.84, "Si": 3.26}}, "notes_on_the_results": {"caution": ["In these cells, as last relaxed in r²SCAN+rVV10 by our DFT code, boron has only two neighbours within 2 Å at 13 of 96 sites. The learned potential's fast quench often leaves such atoms, which a real glass needn't have. In r²SCAN+rVV10, cells with them typically have a harmonic mode at 1,800 to 2,100 cm⁻¹, which cells without them lack."]}, "run_times": ["r²SCAN+rVV10 relaxation, perturbation theory with a field and Allen–Feldman sums in our DFT code, 6 runs (100 atoms): 228 to 374 s each on 16 vCPUs (AMD EPYC)."]}